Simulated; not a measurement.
{"formula": "HfGe", "space_group": "Cmcm", "property": "optical response and colour of a metal", "method": {"name": "r²SCAN", "program": "dft", "known_error": "In our tests on 21 metals, its reflectance near 633 nm missed the measured one by 4 percentage points in the median, but by 19 to 28 in copper, TiN and AuAl₂, and in an earlier test by 38 in VN."}, "notes": ["The spectrum is that of independent particles, without local fields or spin–orbit coupling. The free electrons' damping isn't calculated, but taken as 0.1 eV. The transitions between bands are smeared by 0.1 eV, and their lifetimes, which would smooth peaks and dips, are left out.", "A reflectance is a flat surface's at normal incidence, and the colour is that of its mirror reflection in daylight. They and ε are means over polarisations. The film is free-standing and has that mean ε, and the sunlight is AM1.5G. The sphere is far smaller than the wavelength, and a value for a range is a mean over photon energy.", "The lowest plasmon is taken as the first energy at which ε₁ rises through zero with an ε₂ under 2, or under 5 if that zero is sharp. The strongest peak of energy loss can lie far higher. Over 8 eV ε₁ often grazes zero, so the plasmon can be many eV wide, and another zero could have counted. Its energy hasn't been tested against measurement."], "caution": "The crystal's structure or ground state is in some doubt; see the notes after the results.", "structure": {"cell": {"a": 3.747, "b": 10.025, "c": 3.858}, "sites": [["Hf", "4c", 0, 0.1428, 0.25], ["Ge", "4c", 0, 0.4108, 0.25]], "relaxed_in": "r²SCAN", "starting_structure": "a calculated one from the Alexandria database"}, "values": {"unscreened_plasma_energy_of_free_electrons_eV": 3.78, "least_unscreened_plasma_energy_over_polarisations_eV": 3.4, "polarisation_of_plasmon_and_onset": "along c", "lowest_plasmon_eV": 18.75, "interband_onset_eV": null, "reflectance_percent": {"450 nm": 46, "550 nm": 51, "633 nm": 51, "650 nm": 51}, "permittivity_at_633_nm": {"ε1": 3.3, "ε2": 20}, "interband_ε2": {"0.5 eV": 58, "0.75 eV": 41, "1 eV": 35, "1.25 eV": 29, "1.5 eV": 24, "2 eV": 20, "3 eV": 14, "5 eV": 14}, "colour_CIELAB": {"L*": 77, "a*": -2, "b*": 4, "C*": 4}, "sunlight_absorbed_by_an_opaque_piece_percent": 45, "daylight_through_a_10_nm_film_percent": 23, "width_of_hyperbolic_range_eV": 0.0, "absorption_of_a_small_sphere_in_water_um2_per_um3": {"400 to 700 nm": 14, "700 to 1350 nm": 5.3}, "mean_interband_ε2_from_800_to_2500_nm": 36}, "ground_state": {"method": "r²SCAN", "program": "dft", "energy_above_hull_meV_per_atom": 23, "magnetic_order": "none"}, "notes_on_the_results": {"notes": ["The free electrons' plasma energy is 3.78 eV (3.8 along a, 3.4 along b and 4.1 along c). The plasmon is given for light polarised along c, where the crystal conducts best. That polarisation's ε₁ first rises through zero at 1.53 eV, but with an ε₂ of 22 that is too damped to count as a plasmon. The lowest zero that is sharp, or has little loss, is the plasmon at 18.75 eV.", "For light polarised along c, the ε₂ of the transitions between bands is already over 1 at 0.3 eV, the lowest energy that is looked at, so no onset is given. A clear window, in which it stays under 1 just above the plasmon, is looked for only where the plasmon lies under 5 eV.", "At 633 nm, depending on the polarisation, it reflects 46% along a, 56% along b and 49% along c, a contrast of 10 points.", "The absorption of a small sphere of it in water has no strong, clear peak between 0.5 and 5 eV, but rises to 35 μm² per μm³ by 5 eV. The sphere's plasmon needs ε₁ near −3.5 and a small ε₂.", "From 0.53 eV to 1.63 eV, ε₁ is negative for one polarisation and positive for another, and that is the widest of several such stretches. But to count as hyperbolic it has to be larger in size than ε₂ in both, and no such range is 0.05 eV wide. Within that stretch it comes nearest at 0.94 eV, where ε is −3.8 + 40i along a, 9.0 + 38i along b and −8.1 + 35i along c.", "The remaining notes are on the crystal's structure and ground state.", "Another structure of this formula, one built by analogy with a form of ZrGe, in space group Pnma, lies 21 meV per atom below the crystal."]}, "run_times": {"this_property": ["r²SCAN single point with independent-particle optics (4 atoms, 864 k-points, 32 empty bands): 13 min on 4 vCPUs (AMD EPYC)."]}}